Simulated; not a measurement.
{"formula": "ScZrFeSi2", "space_group": "C2/m", "property": "orbital make-up of the electronic states", "method": {"name": "r²SCAN, with Löwdin's projections of the states", "program": "our DFT code", "known_error": "In our tests on 61 crystals, our DFT code and VASP agreed within 0.05 eV on a centre and 1 point on a share nine times in ten, but another choice of orbitals often changes a share by 10 to 60% of itself, and typically moves a centre by 0.1 eV, or by 0.3 for an early metal's d and 0.7 for a metal's p."}, "notes": ["Our DFT code projects the states on free atoms' orbitals, made orthogonal by Löwdin's method, and our own script averages over energy, so counts and shares are approximate.", "A shell's centre is the mean energy of the middle 80% of its filled states, over all its element's atoms, and its marks are the means around their 10% and 90% points. Its count includes its share of the bonds, so a formally empty shell has one too.", "Energies are from the Fermi level, and states are counted down to −12 eV, or −17 for Sc 3d, Zr 4d and Si 3p. A shell may have gaps between its marks, so its centre is a mean and needn't be a level. Weight in a distant band can pull a mark far out, and the centre too.", "Densities of states are of both spins, and are converged to about 5%, except beside narrow peaks and in dips. Those at the Fermi level are averaged over about 0.1 eV, so beside a steep edge they take in its tail.", "The rest of the states lies in shells that aren't named, such as most elements' outer s, or in no orbital, as between the atoms. Most metals' empty p shells aren't projected on, so their neighbours' counts and shares take in part of that weight.", "The d shell of Sc is wide enough to take in part of the neighbours' states, so its weight in the filled states and at the Fermi level can be too high.", "The remaining notes are on the crystal's structure and ground state.", "r²SCAN puts the magnetic metals Cr, Fe and Co too low in energy beside many of their compounds, so one that has been made can seem unstable, most of all where that element is among its competing phases.", "r²SCAN can give a metal moments that are too large, or that the real one lacks, and can choose the wrong order."], "caution": "The crystal's structure or ground state is in some doubt; see the notes after the results.", "structure": {"cell": {"a": 9.93, "b": 3.915, "c": 9.53, "beta": 118.38}, "sites": [["Sc", "4i", 0.0013, 0, 0.1748], ["Zr", "4i", 0.1878, 0, 0.6033], ["Fe", "4i", 0.2782, 0, 0.1316], ["Si", "4i", 0.3567, 0, 0.9329], ["Si", "4i", 0.4866, 0, 0.6215]], "relaxed_in": "r²SCAN", "starting_structure": "a calculated one from the Open Quantum Materials Database"}, "values": {"filled_shells": {"Sc 3d": {"electrons_per_atom": 1.9, "centre_eV": -2.07, "lower_mark_eV": -6.2, "upper_mark_eV": -0.3}, "Zr 4d": {"electrons_per_atom": 3.2, "centre_eV": -1.86, "lower_mark_eV": -5.6, "upper_mark_eV": -0.4}, "Fe 3d": {"electrons_per_atom": 6.9, "centre_eV": -2.26, "lower_mark_eV": -4.0, "upper_mark_eV": -0.6}, "Si 3p": {"electrons_per_atom": 3.1, "centre_eV": -3.21, "lower_mark_eV": -6.0, "upper_mark_eV": -1.3}}, "states_at_the_fermi_level_per_eV_per_atom": 0.42, "mean_states_per_eV_per_atom_in_ranges_from_the_fermi_level": {"−1.5 to 0 eV": 0.76, "−0.3 to 0 eV": 0.56, "0 to 0.3 eV": 0.46, "0 to 1.5 eV": 0.55}, "shares_at_the_fermi_level_percent": {"Fe 3d": 34, "Zr 4d": 29, "Sc 3d": 21, "Si 3p": 10, "the rest": 7}, "states_at_the_fermi_level_per_eV_per_atom_of_its_element": {"Sc 3d": 0.43, "Zr 4d": 0.6, "Fe 3d": 0.71, "Si 3p": 0.1}}, "ground_state": {"method": "r²SCAN", "program": "our DFT code", "energy_above_hull_meV_per_atom": 10, "magnetic_order": "antiferromagnetic"}, "notes_on_the_results": {"notes": ["Within 1.5 eV of the Fermi level the density of states, per eV and atom and averaged over about 0.1 eV, is highest (0.98) at −0.80 eV. Within 1.5 eV of the Fermi level it is lowest (0.41) at +0.05 eV.", "The remaining notes are on the crystal's structure and ground state.", "In its magnetic order, a distortion strains the crystal by up to 0.3% and shifts atoms by up to 0.02 Å, which is averaged out in the structure that is given."]}, "run_times": {"this_property": ["Our DFT code, r²SCAN single point with density of states (20 atoms, 175 k-points, 1,040-point k-mesh for the density of states, spin-polarised): 2.9 min on 16 vCPUs (AMD EPYC)."]}}